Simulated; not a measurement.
{"formula": "La2IrAu3Al4", "space_group": "P-4m2", "property": "electric field gradients and quadrupole couplings", "method": {"name": "r²SCAN", "program": "dft", "known_error": "These runs use's own PAW data, which differ from the ground state's."}, "notes": ["The gradients are for atoms at rest. Vzz is the tensor's principal value of largest size. A coupling is the size of eQVzz/h, for the isotope's tabulated quadrupole moment Q (Stone, IAEA, INDC(NDS)-0833, 2021). A site's number counts its element's sites in the structure's order.", "Spin–orbit coupling is left out, which can move the gradients at and beside Ir and Au. In our tests it moved some heavy elements' by next to nothing, and Bi's in Bi₂Se₃ by over half.", "At La, Ir, Al1, Al2 and Al3, a coarser mesh of k-points may change the gradient by up to a quarter, or by 0.04 × 10²¹ V/m² where it is small."], "caution": "Some of these results are doubtful; see the notes after them.", "structure": {"cell": {"a": 4.388, "c": 10.514}, "sites": [["La", "2g", 0, 0.5, 0.2469], ["Ir", "1a", 0, 0, 0], ["Au", "1b", 0.5, 0.5, 0], ["Au", "2g", 0, 0.5, 0.6341], ["Al", "1c", 0.5, 0.5, 0.5], ["Al", "1d", 0, 0, 0.5], ["Al", "2g", 0, 0.5, 0.8785]], "relaxed_in": "r²SCAN", "starting_structure": "a calculated one from the Alexandria database"}, "values": {"sites": {"La": {"Vzz_1e21_V_per_m2": 4.81, "asymmetry": 0.49, "isotope": "139La", "quadrupole_coupling_size_MHz": 24.0, "highest_NQR_line_MHz": 5.01}, "Ir": {"Vzz_1e21_V_per_m2": -8.68, "asymmetry": 0.0, "isotope": "191Ir", "quadrupole_coupling_size_MHz": 171, "highest_NQR_line_MHz": 85.7}, "Au1": {"Vzz_1e21_V_per_m2": 5.48, "asymmetry": 0.0, "Vzz_axis": "along c", "isotope": "197Au", "quadrupole_coupling_size_MHz": 72.5, "highest_NQR_line_MHz": 36.2}, "Au2": {"Vzz_1e21_V_per_m2": 4.27, "asymmetry": 0.79, "Vzz_axis": "along c (towards a neighbouring Al)", "isotope": "197Au", "quadrupole_coupling_size_MHz": 56.5, "highest_NQR_line_MHz": 31.1}, "Al1": {"Vzz_1e21_V_per_m2": -0.86, "asymmetry": 0.0, "isotope": "27Al", "quadrupole_coupling_size_MHz": 3.04, "highest_NQR_line_MHz": 0.913}, "Al2": {"Vzz_1e21_V_per_m2": -0.83, "asymmetry": 0.0, "isotope": "27Al", "quadrupole_coupling_size_MHz": 2.96, "highest_NQR_line_MHz": 0.887}, "Al3": {"Vzz_1e21_V_per_m2": 1.06, "asymmetry": 0.78, "isotope": "27Al", "quadrupole_coupling_size_MHz": 3.74, "highest_NQR_line_MHz": 1.03}}}, "ground_state": {"method": "r²SCAN", "program": "dft", "energy_above_hull_meV_per_atom": 45, "magnetic_order": "none"}, "notes_on_the_results": {"notes": ["At Au1, a coarser mesh of k-points changes the gradient by 6%.", "By Löwdin's projections in the DFT code, Au1's d orbitals hold 9.55 electrons, and dxy + dx²−y² − (dxz + dyz)/2 − dz² is 0.00, with z along the axis of Vzz; Au2's d orbitals hold 9.52 electrons, and dxy + dx²−y² − (dxz + dyz)/2 − dz² is −0.01, with z along the axis of Vzz. These counts move charge from anions to cations, so they compare only between sites with like neighbours, and to about 0.03 electron. A positive imbalance makes Vzz more positive, but uneven p orbitals, which aren't counted, often outweigh it.", "The gradient at Au1 and Au2 is less sure than the known error says. Those of linear gold(I) were 11 to 38% too small, and those of square-planar gold(III) up to 1.9 mm/s off, most of all where the measured one is near zero.", "The gradient at Ir is less sure than the known error says."]}, "run_times": {"this_property": ["r²SCAN single point with electric field gradients (10 atoms, 1,960 k-points): 3.4 min on 4 vCPUs (Intel Xeon).", "r²SCAN single point with electric field gradients on a coarser k-mesh as a check (10 atoms, 968 k-points): 2.1 min on 4 vCPUs (Intel Xeon).", "r²SCAN single point (10 atoms, 432 k-points): 30 s on 4 vCPUs (AMD EPYC).", "Together these used 24 vCPU-minutes."]}}